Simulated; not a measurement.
{"formula": "Tm3InN", "space_group": "Pm-3m", "property": "orbital make-up of the electronic states", "method": {"name": "r²SCAN, with Löwdin's projections of the states", "program": "our DFT code", "known_error": "In our tests on 61 crystals, our DFT code and VASP agreed within 0.05 eV on a centre and 1 point on a share nine times in ten, but another choice of orbitals often changes a share by 10 to 60% of itself, and typically moves a centre by 0.1 eV, or by 0.3 for an early metal's d and 0.7 for a metal's p."}, "notes": ["Our DFT code projects the states on free atoms' orbitals, made orthogonal by Löwdin's method, and our own script averages over energy, so counts and shares are approximate.", "A shell's centre is the mean energy of the middle 80% of its filled states, over all its element's atoms, and its marks are the means around their 10% and 90% points. Its count includes its share of the bonds, so a formally empty shell has one too.", "What a shell has below the lowest energy that is counted, as in the 2s bands of N, O and F, is left out, so its count can be short.", "Energies are from the Fermi level, and states are counted down to −12 eV, or −17 for In 5s. A shell may have gaps between its marks, so its centre is a mean and needn't be a level. Weight in a distant band can pull a mark far out, and the centre too.", "Densities of states are of both spins, and are converged to about 5%, except beside narrow peaks and in dips. Those at the Fermi level are averaged over about 0.1 eV, so beside a steep edge they take in its tail.", "The rest of the states lies in shells that aren't named, such as most elements' outer s, or in no orbital, as between the atoms. Most metals' empty p shells aren't projected on, so their neighbours' counts and shares take in part of that weight.", "The d shell of Tm is wide enough to take in part of the neighbours' states, so its weight in the filled states and at the Fermi level can be too high.", "These states are calculated without spin–orbit coupling, which would split In 5p.", "The remaining notes are on the crystal's structure and ground state.", "Tm is calculated as trivalent, with its 4f electrons held in the core, so their moment and levels are left out. Its PAW file is pslibrary's, regenerated with an added f projector that was set by agreement with VASP."], "structure": {"cell": {"a": 4.701}, "sites": [["Tm", "3c", 0, 0.5, 0.5], ["In", "1a", 0, 0, 0], ["N", "1b", 0.5, 0.5, 0.5]], "relaxed_in": "r²SCAN", "starting_structure": "a measured one from the Crystallography Open Database"}, "values": {"filled_shells": {"Tm 5d": {"electrons_per_atom": 1.9, "centre_eV": -2.66, "lower_mark_eV": -5.7, "upper_mark_eV": -0.4}, "In 5s": {"electrons_per_atom": 1.1, "centre_eV": -6.34, "lower_mark_eV": -7.1, "upper_mark_eV": -4.4}, "In 5p": {"electrons_per_atom": 2.6, "centre_eV": -2.15, "lower_mark_eV": -4.0, "upper_mark_eV": -1.4}, "N 2p": {"electrons_per_atom": 4.1, "centre_eV": -4.36, "lower_mark_eV": -5.6, "upper_mark_eV": -3.1}}, "states_at_the_fermi_level_per_eV_per_atom": 0.37, "mean_states_per_eV_per_atom_in_ranges_from_the_fermi_level": {"−1.5 to 0 eV": 0.29, "−0.3 to 0 eV": 0.35, "0 to 0.3 eV": 0.41, "0 to 1.5 eV": 0.68}, "shares_at_the_fermi_level_percent": {"Tm 5d": 94, "N 2p": 2, "In 5p": 1, "the rest": 4}, "states_at_the_fermi_level_per_eV_per_atom_of_its_element": {"Tm 5d": 0.58, "In 5s": 0.001, "In 5p": 0.011, "N 2p": 0.03}}, "ground_state": {"method": "r²SCAN", "program": "our DFT code", "energy_above_hull_meV_per_atom": 0, "magnetic_order_without_4f_moments": "none"}, "notes_on_the_results": {"notes": ["Within 1.5 eV of the Fermi level the density of states, per eV and atom and averaged over about 0.1 eV, is highest (1.82) at the upper end of that range. Within 1.5 eV of the Fermi level it is lowest (0.049) at −0.95 eV."]}, "run_times": {"this_property": ["Our DFT code, r²SCAN single point with density of states (5 atoms, 8×8×8 k-mesh, 14×14×14 k-mesh for the density of states): 11 s on 4 vCPUs (AMD EPYC)."]}}